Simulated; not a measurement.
{"property": "binding of a point defect to a dislocation", "host": "Si", "host_structure": "diamond-cubic", "dislocation": "perfect 60° dislocation", "burgers_vector": "1/2⟨110⟩, 3.85 Å long", "line": "⟨110⟩", "glide_plane": "{111}", "form": "glide set, with a 5/7 ring and its core atoms paired along the line (rings as seen along the line)", "defect": "Si vacancy", "series": ["Substitutes for Si, and its vacancy, at the perfect 60° dislocation (glide set) in Si, by defect", "Si vacancy at the dislocations of Si, by dislocation", "A vacancy at the perfect 60° dislocation (glide set) in diamond-cubic elements, by host"], "definition": "The defect's energy in the perfect crystal less that at its best place found at the core, each over the same cell without it, so that a positive value means attraction. The defect is defined by the atoms added and removed, and may take any shape. The main value has the Fermi level at the middle of each method's own gap, and on each side the charge that HSE06 makes stable there, among those found. The cores' own bands keep their filling.", "cell": "A periodic cell of 576 atoms, 15.4 Å long along the line, has two straight dislocations of opposite sign. Each lies 18 Å from the nearest other, and the cell was strained to cancel its mean stress, except along the line. They were begun undissociated, and the cell is too small for widely split partials. One dislocation takes the defect.", "method": "Plane-wave PAW DFT in our DFT code, at 0 K, with no vibrations or spin–orbit coupling. Every run has a cutoff of 330 eV (the middle of its fade, and below the program's default for many elements) and Gaussian smearing of 0.01 eV. r²SCAN relaxed the structures, at its own lattice. The values in HSE06 and a dielectric-dependent r²SCAN hybrid (8.5% exact exchange, which is 1/ε∞ in r²SCAN) are single points on those. Each supercell's energy follows our DFT code's search for lower electronic states, magnetic ones included. The reference is a perfect supercell of 576 atoms with the same length along the line. Forces are under 0.02 eV/Å, at the k-point (¼, ¼, ¼). Charged cells have Kumagai and Oba's correction, with r²SCAN's static permittivity (a mean of 11.7), and the two cells are aligned by the potential at the atoms farthest from the cores. A charge counts only where our own test finds its carriers bound to the defect, and not spread through the cell or along a core. A carrier that only a hybrid's own relaxation would trap is missed.", "search": "At the core the learned potential PET-MAD made 79 relaxations, from unlike sites and from random leaps. At each charge of the main search another learned potential relaxed 59 starts. DFT relaxed 4 structures: the lowest of those and some sites picked for their strain or bonding. The perfect crystal was searched likewise, with 15 in DFT.", "known_errors": "This kind of calculation missed its small check against measurements. In Si, r²SCAN binds neutral O 44% and neutral B 90% more strongly than measured, and neutral Au 53% more weakly, though measurements average over sites. A weaker check of sites, mostly against images of nitride alloys, passed with 9 of 10: in eight cases in GaN, AlN and diamond (four from one experiment) r²SCAN puts the solute on the observed side of the core, as its size alone would, and in GaN it picks the dislocation that gathers more Al, but not the one that gathers more Mg. Binding energies in other hosts, and the charge levels, are unchecked. In 15 repeats, a cell with 1.8 times the atoms changed r²SCAN's binding by 0.025 eV (3%) on average, and by up to 0.08 eV (20%) for a charged dopant in GaAs. In 5, a longer line changed it by 0.016 eV (1%) on average. In 29 random cases, two searches from different seeds, one twice as wide and neither with exchanges of atoms, gave main values within 0.05 eV in 25. For a vacancy and an interstitial in SiC they differed by 0.6 and 0.7 eV (19 and 66%). In 6 cases the energy at some charge differed by over 0.1 eV, so the other charges and the levels are less sure. On 67 bindings in 14 semiconductors, r²SCAN in VASP differed by 0.024 eV (2%) on average, and at most by 0.18 eV (43%), for Cu in InP. That leaves out five in which VASP ended in another spin state, and those in which it gave no value. In 58 tests of r²SCAN, PBEsol and RPBE on small cells, these settings gave forces within 0.5% of those at 600 eV with the default cores.", "doubts": ["Some of these results are doubtful; see the notes after them."], "charge": {"at_the_core": 0, "in_the_perfect_crystal": 0}, "binding_energy_eV": {"r²SCAN": 3.44, "HSE06": 3.64, "dielectric-dependent r²SCAN hybrid": 3.59}, "agreement": "All find attraction. They span 0.20 eV, or 6% of their mean size.", "by_charge": {"+2": {"r²SCAN at the core": "not calculated", "r²SCAN in the perfect crystal": "4 Si at 2.33–2.39 Å from the defect's middle, 0.0 μB, and metastable, as freeing carriers to a band gains 0.08 eV"}, "+1": {"r²SCAN at the core": "not calculated", "r²SCAN in the perfect crystal": "4 Si at 2.23–2.38 Å from the defect's middle, 1.0 μB"}, "0": {"r²SCAN at the core": "4 Si at 2.02–2.25 Å from the defect's middle, 0.0 μB", "r²SCAN in the perfect crystal": "4 Si at 2.08–2.09 Å from the defect's middle, 0.0 μB", "binding_eV": {"r²SCAN": 3.44, "HSE06": 3.64}}, "−1": {"r²SCAN at the core": "not calculated", "r²SCAN in the perfect crystal": "4 Si at 1.97–2.15 Å from the defect's middle, 1.0 μB"}, "−2": {"r²SCAN at the core": "not calculated", "r²SCAN in the perfect crystal": "a central Si with 6 Si at 2.64–2.66 Å, 0.0 μB"}}, "charge_levels": {"about": "Transitions between the charges that count, in eV above the perfect crystal's valence edge, so with no shallow, hydrogen-like ones. HSE06 has only the charges that r²SCAN makes stable, or nearly so, in or near its gap, at the core or in the crystal. The core's are given only within the window in which the clean core stays neutral, as judged by the clean array's bands and by opening a bond to trap two carriers.", "r²SCAN": {"crystal's_gap": 0.77, "in_the_perfect_crystal": {"+1/0": 0.03, "0/−1": 0.56, "−1/−2": 0.71}, "window": [0.21, 0.34], "at_the_core": "none found", "binding_eV_with_the_Fermi_level_at_the_window's_ends": [3.44, 3.44]}, "HSE06": {"crystal's_gap": 1.15, "in_the_perfect_crystal": {"+2/+1": 0.07, "+1/0": 0.12, "0/−1": 0.79, "−1/−2": 0.94}, "window": [0.23, 0.73], "at_the_core": "none found", "binding_eV_with_the_Fermi_level_at_the_window's_ends": [3.64, 3.64]}}, "by_place": {"about": "r²SCAN's binding at each unlike place that it relaxed, with the charge 0 there and in the perfect crystal. A vacancy that hopped has no volume here.", "columns": ["x from the core's middle (Å)", "y", "the clean site's volume (% over the crystal's)", "nearest atoms", "binding (eV)"], "rows": [[-0.9, 2.6, -0.3, "4 Si at 2.02–2.25 Å from the defect's middle", 3.44], [-0.5, 0.5, 2.6, "4 Si at 1.96–2.34 Å from the defect's middle", 2.81], [-1.0, 2.8, -7.7, "4 Si at 1.77–2.04 Å from the defect's middle", 2.74], [-7.6, 9.5, null, "4 Si at 2.02–2.11 Å from the defect's middle", 0.33, "between the dislocations"]]}, "structures_in_r²SCAN": {"about": "Of the main states. Atoms are given in Å from the middle of the defect, with z along the line, and at the core y normal to {111}. The crystal's nearest neighbours are 2.36 Å apart.", "clean_core": {"period_ang": 7.7, "in_7.70_ang_of_line": {"rings_of_3_4_5_or_7_atoms": {"5": 5, "7": 6}, "atoms_without_their_four_usual_neighbours": {}}, "shortest_and_longest_bonds_ang": {"Si–Si": [2.28, 2.54]}, "least_and_greatest_bond_angle_deg": [91, 138]}, "at_the_core": {"ang_from_the_core's_middle": 2.8, "side": "the extra half-plane's (compressed)", "clean_site's_Voronoi_volume_percent_over_the_crystal's": -0.3, "clean_site's_neighbours": {"Si": 4}, "electron's_potential_energy_at_the_clean_site_over_the_far_atoms'_eV": 0.26, "nearest_atoms": "4 Si at 2.02–2.25 Å from the defect's middle", "ang_off_its_site": 0.0, "host_atoms_that_moved_over_0.3_bonds": 0, "moment_added_to_the_cell_muB": 0.0, "atoms": ["Si 1.66 0.79 -0.84", "Si -0.96 0.44 1.78", "Si -0.63 0.86 -1.86", "Si 0.19 -1.78 1.37", "Si 2.76 0.08 1.13", "Si -2.81 -0.11 -1.74", "Si 2.44 -2.21 0.91", "Si -1.09 2.84 1.61", "Si -1.45 -3.19 0.45", "Si -3.14 -0.26 2.00", "Si 2.06 3.07 -0.55", "Si -2.55 -2.45 -1.57", "Si -0.12 0.12 3.88", "Si 1.99 0.85 3.25", "Si -1.11 3.11 -2.14", "Si 3.00 -0.02 -2.63", "Si -0.03 0.23 -4.01", "Si 1.01 3.81 1.43", "Si -4.17 0.59 0.05"]}, "in_the_perfect_crystal": {"nearest_atoms": "4 Si at 2.08–2.09 Å from the defect's middle", "moment_added_to_the_cell_muB": 0.0, "relaxation_volume_from_the_cell's_pressure_ang3": -21.2, "atoms": ["Si -1.02 0.41 1.77", "Si -0.14 -2.06 0.26", "Si 1.90 0.82 -0.27", "Si -0.73 0.82 -1.78", "Si -1.05 2.90 1.81", "Si 3.12 0.02 1.75", "Si -3.08 0.02 -1.81", "Si 1.02 -2.95 -1.75", "Si 2.21 3.15 -0.08", "Si -2.23 -3.13 0.07", "Si -0.02 -0.06 3.85", "Si -3.32 -0.06 1.95", "Si -1.05 3.15 -1.95", "Si 0.05 0.04 -3.85", "Si 1.07 -3.13 1.98", "Si 3.31 0.04 -1.98"]}}, "notes_on_the_results": {"doubts": ["In r²SCAN the clean cell would itself take up charge at that Fermi level, so the neutral line isn't the true reference there."]}, "run_times": ["r²SCAN relaxation of the host alone in the dipole's cell, with a search for lower electronic states, in our DFT code (576 atoms): 521 s on 32 vCPUs (Intel Xeon).", "a search of a defect's sites and shapes, with the learned potential PET-MAD, 2 runs (576 atoms): 171 to 209 s each on 16 vCPUs (Intel Xeon).", "r²SCAN relaxation of the defect in the dipole's cell, with a search for lower electronic states, in our DFT code, 4 runs (575 atoms): 1,081 to 3,922 s each on 32 vCPUs (Intel Xeon).", "relaxations with a learned potential, and not DFT, 8 runs (575 atoms): 5 to 13 s each on one shared H100.", "HSE06 single point of the defect in the dipole's cell, with a search for lower electronic states, in our DFT code (575 atoms): 48 s on one H100.", "HSE06 single point of the host alone in the dipole's cell, with a search for lower electronic states, in our DFT code (576 atoms): 46 s on one H200.", "r²SCAN relaxation of carriers that the clean core traps, in the dipole's cell, with a search for lower electronic states, in our DFT code, 2 runs (576 atoms): 480 to 506 s each on 32 vCPUs (AMD EPYC).", "dielectric-dependent r²SCAN hybrid single point of the defect in the dipole's cell, with a search for lower electronic states, in our DFT code (575 atoms): 62 s on one H100.", "dielectric-dependent r²SCAN hybrid single point of the host alone in the dipole's cell, with a search for lower electronic states, in our DFT code (576 atoms): 60 s on one H200.", "r²SCAN relaxation of the host alone in the perfect supercell, with a search for lower electronic states, in our DFT code (576 atoms): 321 s on 32 vCPUs (AMD EPYC).", "r²SCAN relaxation of the defect in the perfect supercell, with a search for lower electronic states, in our DFT code, 11 runs (575 atoms): 535 to 1,162 s each on 32 vCPUs (AMD EPYC).", "r²SCAN relaxation of the defect in the perfect supercell, with a search for lower electronic states, in our DFT code, 4 runs (575 atoms): 35 to 52 s each on one H100.", "HSE06 single point of the defect in the perfect supercell, with a search for lower electronic states, in our DFT code, 2 runs (575 atoms): 50 to 51 s each on one H100.", "HSE06 single point of the host alone in the perfect supercell, with a search for lower electronic states, in our DFT code (576 atoms): 47 s on one H100.", "HSE06 single point of the defect in the perfect supercell, with a search for lower electronic states, in our DFT code, 3 runs (575 atoms): 43 to 54 s each on one H200.", "dielectric-dependent r²SCAN hybrid single point of the defect in the perfect supercell, with a search for lower electronic states, in our DFT code (575 atoms): 54 s on one H200.", "dielectric-dependent r²SCAN hybrid single point of the host alone in the perfect supercell, with a search for lower electronic states, in our DFT code (576 atoms): 56 s on one H200."]}